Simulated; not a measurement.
{"formula": "SrNi2Ir", "space_group": "R3m", "property": "magnetic ordering temperature, exchange couplings and magnons", "method": {"name": "r²SCAN linear response, with a classical Monte Carlo", "program": "The DFT code and UppASD 6.0.2"}, "notes": ["The spins are turned slightly, with all the electrons free to relax, and the energy is mapped on E = −Σ J e·e over pairs of unit vectors, so a positive J favours parallel spins.", "The Curie–Weiss temperature is much rougher than an ordering temperature, and can have the wrong sign where couplings compete.", "A coupling's neighbours are the number of such pairs that an atom of its first site has, on average.", "An element's sites are numbered as they come in the structure.", "The values leave out spin–orbit coupling."], "caution": "Some of these results are doubtful; see the notes after them.", "structure": {"cell": {"a": 4.167, "c": 15.787}, "sites": [["Sr", "3a", 0, 0, 0], ["Ni", "3a", 0, 0, 0.1786], ["Ni", "3a", 0, 0, 0.4933], ["Ir", "3a", 0, 0, 0.8156]], "relaxed_in": "r²SCAN", "starting_structure": "a calculated one from the Alexandria database"}, "values": {"curie_temperature_K": 88, "mean_field_temperature_K": 174, "curie_weiss_temperature_K": 168, "model_keeps_the_order": true, "magnon_bandwidth_meV": 333, "mean_spins_with_what_they_induce_μB": {"Ni2": 0.3, "Ir": 0.56}, "chief_couplings": [{"pair": "Ni2–Ir", "distance_Å": 2.41, "neighbours": 3, "J_meV": 10.0}, {"pair": "Ni2–Ir", "distance_Å": 4.81, "neighbours": 3, "J_meV": 0.38}, {"pair": "Ni2–Ir", "distance_Å": 6.37, "neighbours": 6, "J_meV": 0.21}, {"pair": "Ni2–Ni2", "distance_Å": 4.17, "neighbours": 6, "J_meV": -0.11}, {"pair": "Ni2–Ni2", "distance_Å": 7.22, "neighbours": 6, "J_meV": 0.7}, {"pair": "Ir–Ir", "distance_Å": 4.17, "neighbours": 6, "J_meV": 3.6}, {"pair": "Ir–Ir", "distance_Å": 5.79, "neighbours": 6, "J_meV": -0.1}, {"pair": "Ir–Ir", "distance_Å": 7.22, "neighbours": 6, "J_meV": 0.6}]}, "ground_state": {"method": "r²SCAN", "program": "dft", "energy_above_hull_meV_per_atom": 49, "magnetic_order": "ferromagnetic", "kind_of_order_is_decided_in_this_method": false}, "notes_on_the_results": {"notes": ["In this calculation it is a metal. The moment on Ni1 (0.26 μB) counts as induced, and not as a spin. Induced moments are by Hirshfeld's partitioning.", "All of one atom's couplings add up to: Ni2 +35.5, Ir +52.2 meV. The model fades them out between 12 and 24 Å, and each sum is of the faded ones, though the chief couplings are given whole.", "In the model this order is stable against every small turn, so no spiral, canting or other order lies lower. But the DFT code, with all the couplings that its k-mesh gives and none faded out, warned that the order is unstable. So it is doubtful that the order holds, though the model keeps it.", "Moments this small change their size as they turn, which the model leaves out, so the temperatures may be wrong by a factor of two or more.", "The magnons are from linear spin-wave theory without anisotropy, and the stiffness D of ħω = Dq² is 75 meV Å², the geometric mean of three principal values that run from 37 to 110. That is an exchange stiffness A of 0.33 pJ/m. But the long waves depend too much on distant couplings for that to be given as a value. The higher magnons would be broadened by the electrons' spin flips. The model holds these small moments at a fixed size, so its magnons may be far off.", "The response is on a k-mesh of 1,372 points, with a smearing of 0.1 eV.", "A metal's distant couplings converge slowly. In our test on 142 metals of up to 16 atoms, by the force theorem, a k-mesh 1.5 times as fine, with the couplings faded out by 36 Å, changed the mean-field temperature by a median 1%. It changed those stiffnesses and magnon speeds that we would give as values by a median 3%, and one in ten by over 14%, and it reversed the order's stability against small turns in 9 of the metals.", "The remaining notes are on the crystal's structure and ground state.", "Another structure of this formula, one from Alexandria in space group R-3m, lies 25 meV per atom below the crystal.", "The magnetic order is undecided, since the lowest states are too close to rank with confidence. DFT often gives a metal weak moments that the real one lacks, so this one's may not be real."]}, "run_times": {"this_property": ["r²SCAN single point (4 atoms, 196 k-points, spin-polarised, light settings): 14 s on 4 vCPUs (Intel Xeon).", "r²SCAN single point with exchange couplings (4 atoms, 1,372 k-points, spin-polarised): 5.2 min on 8 vCPUs (Intel Xeon).", "UppASD, classical Heisenberg Monte Carlo temperature scan with the model's ground state and spin waves (2 spins and 1,472 couplings per cell, supercells of some thousands of spins): 8.1 min on 2 vCPUs (Intel Xeon).", "Together these used 58 vCPU-minutes."]}}